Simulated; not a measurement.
{"formula": "Ba3SrTe2O9", "space_group": "P-3m1", "property": "relaxed structure and formation energy", "method": {"name": "r²SCAN", "program": "dft", "known_error": "On oxides and halides in our tests, it missed measured formation enthalpies by 0.07 eV per atom and volumes by 1% on average. Its competing phases and elements may have used any of our builds. Put on one zero, their energies agreed within 0.13 meV per atom in nine of ten, but about one magnetic run in fifty ended in another state."}, "notes": ["A learned potential took the relaxation's first steps, and DFT finished it. No distortion of lower symmetry was looked for, except any that an order of spins or orbitals brings, so the crystal may be unstable against one.", "The values with spin–orbit coupling rest on a further run, with no atom moved. All the others leave it out.", "The hull is built from a list of measured and predicted phases of these elements, in the same method. Most of those were relaxed by a learned potential and then loosely by DFT, which in a few left the potential's cell as it was.", "A label such as Ba1 counts that element's sites, in the structure's order.", "The formation energy is relative to bcc Ba, fcc Sr (ferromagnetic in r²SCAN, unlike the real metal; the moments lower that metal by about 8 meV per Sr atom), trigonal Te and O₂ molecules.", "Our list of phases has no other structure of this formula, so none was compared."], "caution": "Some of these results are doubtful; see the notes after them.", "values": {"formation_energy_eV_per_atom": -2.306, "energy_above_hull_meV_per_atom": 100, "cohesive_energy_eV_per_atom": 4.84, "band_gap_eV": 0.0, "states_at_fermi_level_per_eV_per_atom": 0.01, "unenhanced_sommerfeld_coefficient_mJ_per_K2_per_mol_of_atoms": 0.02, "density_g_per_cm3": 6.19, "volume_Å3_per_atom": 16.08, "magnetic_order": "none", "formation_energy_with_spin_orbit_eV_per_atom": -2.298, "band_gap_with_spin_orbit_eV": 0.0, "states_at_fermi_level_with_spin_orbit_per_eV_per_atom": 0.01, "dimensions_of_bonding": 3, "is_polar": false, "nearest_neighbours_Å": {"Te–O": 1.94, "Sr–O": 2.38, "Ba–O": 2.97}, "neighbours": {"Ba1": "12 O (6 at 3.03 and 6 at 3.06 Å) [BaO₁₂ cuboctahedron]", "Ba2": "12 O (3 at 2.97, 6 at 3.06 and 3 at 3.16 Å) [BaO₁₂ cuboctahedron]", "Sr": "6 O at 2.38 Å [SrO₆ octahedron]", "Te": "6 O (3 at 1.94 and 3 at 2.16 Å)", "O1": "2 Te at 2.16 Å (180° apart) and 4 Ba (2 at 2.97 and 2 at 3.06 Å)", "O2": "1 Te at 1.94 Å, 1 Sr at 2.38 Å and 4 Ba (1 at 3.03, 2 at 3.06 and 1 at 3.16 Å)"}, "shortest_distances_of_other_pairs_Å": {"Ba–Sr": 3.73}, "lowest_mixture_of_other_formulas": [{"formula": "Ba2SrTeO6", "space_group": "R-3", "share_of_atoms": 0.667, "formation_energy_eV_per_atom": -2.562, "structure_is_from": "the Materials Project"}, {"formula": "BaTeO3", "space_group": "P2_1/m", "share_of_atoms": 0.333, "formation_energy_eV_per_atom": -2.097, "structure_is_from": "the Materials Project"}], "energy_above_that_mixture_meV_per_atom": 100}, "structure": {"cell": {"a": 6.115, "c": 7.451}, "sites": [["Ba", "1a", 0, 0, 0], ["Ba", "2d", "1/3", "2/3", 0.3204], ["Sr", "1b", 0, 0, 0.5], ["Te", "2d", "1/3", "2/3", 0.8324], ["O", "3e", 0.5, 0, 0], ["O", "6i", 0.1823, 0.8177, 0.6862]], "relaxed_in": "r²SCAN", "before_relaxation": {"source": "a calculated one from the Alexandria database", "space_group": "P-3m1", "cell": {"a": 6.168, "c": 7.559}, "sites": [["Ba", "1a", 0, 0, 0], ["Ba", "2d", "1/3", "2/3", 0.3181], ["Sr", "1b", 0, 0, 0.5], ["Te", "2d", "1/3", "2/3", 0.8322], ["O", "3e", 0.5, 0, 0], ["O", "6i", 0.1816, 0.8184, 0.6867]]}}, "notes_on_the_results": {"notes": ["The states at the Fermi level are averaged over about 0.1 eV. The mesh of k-points doesn't resolve so few, so they and the Sommerfeld coefficient are only rough.", "Through its 12 O, Ba1 shares faces with 6 Ba, 2 Sr and 6 Te, and corners with 12 Ba. Through its 12 O, Ba2 shares faces with 6 Ba, 3 Sr and 5 Te, and corners with 12 Ba. Through its 6 O, Sr shares faces with 8 Ba, and corners with 6 Te. Through its 6 O, Te shares faces with 8 Ba, and corners with 3 Sr and 3 Te (Te–O–Te 180°).", "No moments survive from a start with parallel spins.", "It has no gap, as the valence and conduction bands overlap, by at least 0.23 eV.", "With spin–orbit coupling it has no gap, as the valence and conduction bands overlap by at least 0.19 eV. Without it there is none, as they overlap by at least 0.23 eV. The two overlaps come from different k-points, so a change in them needn't all be the coupling's.", "Its bands, in r²SCAN, touch or overlap only slightly, and that functional can close a real gap."]}, "run_times": {"relaxation_and_ground_state": ["The learned potential PET-MAD, first guess at the structure, which DFT may not use (15 atoms): 21 s on 4 vCPUs (AMD EPYC).", "r²SCAN single point, 3 runs (15 atoms): from 9 s (100 k-points, light settings) to 11 s (100 k-points, spin-polarised, light settings) on 4 vCPUs (AMD EPYC), summing to 30 s.", "r²SCAN single point (15 atoms, 448 k-points): 9 s on 16 vCPUs (AMD EPYC).", "r²SCAN relaxation (15 atoms, 144 k-points, 7 steps): 12 s on 16 vCPUs (AMD EPYC).", "r²SCAN single point with band energies, 2 runs (15 atoms, 5×5×5 k-mesh): 9 s (bands at 86 k-points) and 19 s (bands at 398 k-points) on 16 vCPUs (AMD EPYC).", "r²SCAN single point with band energies (15 atoms, 5×5×5 k-mesh, bands at 6 k-points): 11 s on 4 vCPUs (AMD EPYC).", "r²SCAN single point with density of states (15 atoms, 100 k-points, 800-point k-mesh for the density of states): 12 s on 16 vCPUs (AMD EPYC).", "r²SCAN+SOC single point with density of states (15 atoms, 100 k-points, 800-point k-mesh for the density of states): 29 s on 16 vCPUs (AMD EPYC).", "r²SCAN+SOC single point with band energies (15 atoms, 100 k-points, bands at 8 k-points): 12 s on 16 vCPUs (AMD EPYC).", "Together these used 31 vCPU-minutes."]}}